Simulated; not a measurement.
{"formula": "Cs3IrF7", "space_group": "P4/mbm", "property": "Bader charges", "method": {"name": "r²SCAN, with Bader's analysis of the density", "program": "our DFT code", "known_error": "In our tests on over 100 crystals, our DFT code's and VASP's mean charges of an element differed by 0.01 e in the median, and by about 0.3 e at most, in perchlorates, where our DFT code's match a calculation with all the electrons."}, "notes": ["Sites are numbered by element in the order of the structure's list, and are given only where an element's atoms differ by 0.05 e or more.", "A Bader charge is not an oxidation state: in a salt it's usually smaller, and in an alloy it also counts how the atoms share the space.", "Our own script averages the atoms' charges, and gives any maximum of the density on a bond between two like atoms of a non-metal or metalloid to those atoms.", "The values leave out spin–orbit coupling.", "The remaining notes are on the crystal's structure and ground state.", "The magnetic orders were compared without spin–orbit coupling, which is strong on Ir, and can change which is lowest.", "r²SCAN can choose the wrong magnetic order, or give one to a crystal that really has none."], "caution": "The crystal's structure or ground state is in some doubt; see the notes after the results.", "values": {"mean_charges_e": {"Cs": 0.93, "Ir": 2.14, "F": -0.7}, "charges_of_unlike_sites_e": {"F1": -0.89, "F2": -0.66, "F3": -0.68}, "mean_basin_volumes_Å3": {"Cs": 34.8, "Ir": 11.9, "F": 15.7}}, "structure": {"cell": {"a": 8.437, "c": 6.347}, "sites": [["Cs", "2a", 0, 0, 0], ["Cs", "4h", 0.1875, 0.6875, 0.5], ["Ir", "2d", 0, 0.5, 0], ["F", "2b", 0, 0, 0.5], ["F", "4g", 0.1615, 0.6615, 0], ["F", "8k", 0.3849, 0.8849, 0.2193]], "relaxed_in": "r²SCAN", "starting_structure": "a calculated one from the Alexandria database"}, "ground_state": {"method": "r²SCAN", "program": "our DFT code", "energy_above_hull_meV_per_atom": 1, "magnetic_order": "ferromagnetic", "kind_of_order_is_decided_in_this_method": false}, "notes_on_the_results": {"notes": ["The remaining notes are on the crystal's structure and ground state.", "The magnetic order is undecided, since the lowest states are too close to rank with confidence.", "Without a U, the gap in r²SCAN of a compound with moments on an open d shell can be several times too narrow.", "Spin–orbit coupling takes the ground state's largest spin moment from 0.51 to 0.34 μB."]}, "run_times": {"this_property": ["Our DFT code, r²SCAN single point with Bader charges (22 atoms, 96 k-points, spin-polarised): 50 s on 16 vCPUs (Intel Xeon)."]}}